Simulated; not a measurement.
{"formula": "LaMg2Au2Sn2", "space_group": "R-3m", "property": "orbital make-up of the electronic states", "method": {"name": "r²SCAN, with Löwdin's projections of the states", "program": "our DFT code", "known_error": "In our tests on 61 crystals, our DFT code and VASP agreed within 0.05 eV on a centre and 1 point on a share nine times in ten, but another choice of orbitals often changes a share by 10 to 60% of itself, and typically moves a centre by 0.1 eV, or by 0.3 for an early metal's d and 0.7 for a metal's p."}, "notes": ["Our DFT code projects the states on free atoms' orbitals, made orthogonal by Löwdin's method, and our own script averages over energy, so counts and shares are approximate.", "A shell's centre is the mean energy of the middle 80% of its filled states, over all its element's atoms, and its marks are the means around their 10% and 90% points. Its count includes its share of the bonds, so a formally empty shell has one too.", "Energies are from the Fermi level, and states are counted down to −12 eV, or −17 for La 5d, Sn 5s and Sn 5p. A shell may have gaps between its marks, so its centre is a mean and needn't be a level. Weight in a distant band can pull a mark far out, and the centre too.", "Densities of states are of both spins, and are converged to about 5%, except beside narrow peaks and in dips. Those at the Fermi level are averaged over about 0.1 eV, so beside a steep edge they take in its tail.", "The rest of the states lies in shells that aren't named, such as most elements' outer s, or in no orbital, as between the atoms. Most metals' empty p shells aren't projected on, so their neighbours' counts and shares take in part of that weight.", "The d shell of La is wide enough to take in part of the neighbours' states, so its weight in the filled states and at the Fermi level can be too high.", "The f shell of La is empty in the free atom, so its count is mixed in from other states, and its weight in the filled states and at the Fermi level depends much on the projection.", "These states are calculated without spin–orbit coupling, which would split Au 5d and Sn 5p."], "structure": {"cell": {"a": 4.603, "c": 26.156}, "sites": [["La", "3a", 0, 0, 0], ["Mg", "6c", 0, 0, 0.1388], ["Au", "6c", 0, 0, 0.4424], ["Sn", "6c", 0, 0, 0.2597]], "relaxed_in": "r²SCAN", "starting_structure": "a calculated one from the Alexandria database"}, "values": {"filled_shells": {"La 5d": {"electrons_per_atom": 2.3, "centre_eV": -2.22, "lower_mark_eV": -6.9, "upper_mark_eV": -0.3}, "La 4f": {"electrons_per_atom": 0.2, "centre_eV": -1.36, "lower_mark_eV": -4.6, "upper_mark_eV": -0.2}, "Au 5d": {"electrons_per_atom": 9.7, "centre_eV": -5.15, "lower_mark_eV": -6.0, "upper_mark_eV": -3.8}, "Sn 5s": {"electrons_per_atom": 1.5, "centre_eV": -7.66, "lower_mark_eV": -9.3, "upper_mark_eV": -3.5}, "Sn 5p": {"electrons_per_atom": 3.4, "centre_eV": -2.69, "lower_mark_eV": -5.9, "upper_mark_eV": -0.7}}, "states_at_the_fermi_level_per_eV_per_atom": 0.28, "mean_states_per_eV_per_atom_in_ranges_from_the_fermi_level": {"−1.5 to 0 eV": 0.39, "−0.3 to 0 eV": 0.28, "0 to 0.3 eV": 0.25, "0 to 1.5 eV": 0.32}, "shares_at_the_fermi_level_percent": {"La 5d": 34, "Sn 5p": 30, "La 4f": 6, "Au 5d": 5, "Sn 5s": 2, "the rest": 23}, "states_at_the_fermi_level_per_eV_per_atom_of_its_element": {"La 5d": 0.68, "La 4f": 0.11, "Au 5d": 0.046, "Sn 5s": 0.02, "Sn 5p": 0.3}}, "ground_state": {"method": "r²SCAN", "program": "our DFT code", "energy_above_hull_meV_per_atom": 51, "magnetic_order": "none"}, "notes_on_the_results": {"notes": ["Within 1.5 eV of the Fermi level the density of states, per eV and atom and averaged over about 0.1 eV, is highest (1.16) at the upper end of that range. Within 1.5 eV of the Fermi level it is lowest (0.057) at +0.75 eV."]}, "run_times": {"this_property": ["Our DFT code, r²SCAN single point with density of states (7 atoms, 9×9×9 k-mesh, 17×17×17 k-mesh for the density of states): 21 s on 16 vCPUs (AMD EPYC)."]}}